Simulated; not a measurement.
{"formula": "Ca2ICl3", "space_group": "C2/m", "property": "effective masses", "method": {"name": "r²SCAN+rVV10 without spin–orbit coupling or phonons, as the bare bands' conductivity masses, averaged over each edge's carriers at 300 K", "program": "The DFT code and BoltzTraP2 26.3.1", "known_error": "In our tests against HSE06 with spin–orbit coupling, r²SCAN's mean masses were 8% off for the electrons of 12 semiconductors and 13% off for the holes of nine, which were mostly too light."}, "notes": ["The layers lie in the bc plane.", "A carrier's mass is the harmonic mean over directions.", "The distance to the next band is the least at one k-point, among the states within 0.1 eV of the edge.", "Spin–orbit coupling on its heavy atoms can change the masses markedly.", "Values are capped at 50 mₑ. A heavier mass is only rough, and the interpolation's noise can make it far too light.", "Coordinates of k are in the reciprocal axes of the conventional cell.", "The remaining notes are on the crystal's structure and ground state.", "The gap of a halide in r²SCAN+rVV10 is typically 25 to 35% too narrow, by our tests.", "With spin–orbit coupling a gap in r²SCAN+rVV10 is usually too narrow, so it needn't be nearer the real one than the gap without."], "caution": "Some of these results are doubtful; see the notes after them.", "structure": {"cell": {"a": 14.465, "b": 4.19, "c": 14.397, "beta": 121.17}, "sites": [["Ca", "4i", 0.26, 0, 0.1288], ["Ca", "4i", 0.2437, 0, 0.6175], ["I", "4i", 0.102, 0, 0.2153], ["Cl", "4i", 0.1355, 0, 0.7271], ["Cl", "4i", 0.3636, 0, 0.5173], ["Cl", "4i", 0.3542, 0, 0.0071]], "relaxed_in": "r²SCAN+rVV10", "starting_structure": "a calculated one from the Alexandria database"}, "values": {"electron_mass_mₑ": 1.1, "electron_masses_by_direction_mₑ": {"along b": 0.7, "at 5° from c": 1.0, "at 5° from the normal to the bc plane": 2.2}, "electron_mass_within_layers_mₑ": 0.84, "electron_density_of_states_mass_mₑ": 2.1, "effective_density_of_conduction_states_at_300_K_per_cm3": 7.7e+19, "conduction_bottom_at": "zone-boundary point k = (1, 0, −1)", "distance_to_the_next_conduction_band_eV": 0.09, "hole_mass_mₑ": 1.3, "hole_masses_by_direction_mₑ": {"along b": 0.43, "at 4° from the normal to the ab plane": 21, "at 4° from a": "over 50"}, "hole_mass_within_layers_mₑ": 0.85, "hole_density_of_states_mass_mₑ": 5.0, "effective_density_of_valence_states_at_300_K_per_cm3": 2.8e+20, "valence_top_at": "Γ", "distance_to_the_next_valence_band_eV": 0.01}, "ground_state": {"method": "r²SCAN+rVV10", "program": "dft", "energy_above_hull_meV_per_atom": 38, "magnetic_order": "none"}, "notes_on_the_results": {"notes": ["Holes, whose edge lies at Γ: 0.43 mₑ along b, 21.3 at 4° from the normal to the ab plane and 250 at 4° from a, with a harmonic mean of 1.26. Within the layers the mass runs from 0.43 mₑ along b to 26.4 along c, with a harmonic mean of 0.85. Their density-of-states mass, with all bands and valleys, is 5.01 mₑ. At the edge's own wavevector, the next band lies 0.08 eV lower. Among the states within 0.1 eV of the edge, that vertical distance falls to about 0.01 eV.", "HSE06 puts the valence top at zone-boundary point k = (1, 0, −0.5), so the holes' masses may differ from these.", "The remaining notes are on the crystal's structure and ground state.", "The crystal's relaxation moved far from the starting structure."]}, "run_times": {"this_property": ["r²SCAN+rVV10 single point with band energies, 5 runs (12 atoms, 36 k-points): from 16 s (bands at 51 k-points) to 38 s (bands at 320 k-points) on 16 vCPUs (Intel Xeon), summing to 2.3 min.", "r²SCAN+rVV10 single point with band energies (12 atoms, 36 k-points, bands at 1 k-point): 13 s on 4 vCPUs (Intel Xeon).", "BoltzTraP2, band interpolation and Boltzmann transport (12 atoms, 6 bands, 555 irreducible k-points): 6 s on 4 vCPUs (AMD EPYC).", "Together these used 38 vCPU-minutes."]}}